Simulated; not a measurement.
{"property": "binding energies and charge levels of a defect pair", "host": "monoclinic HfO₂", "formula": "HfO2", "space_group": "P2_1/c", "defect": "Zr on a site of Hf next to an interstitial Li", "symbol": "Zr_Hf–Li_i", "method": "The defects' values and the gaps are calculated by DFT, and not measured. The main ones are the hybrid HSE06's, with PBE0's and r²SCAN's beside them where those were obtained. The program is the DFT code, a plane-wave PAW code, at 420 eV, with one mean-value k-point in each supercell. In every functional the cell is held at r²SCAN's lattice, and the host's sites and the distances between them are r²SCAN's. At each charge r²SCAN relaxed many starts in the small cell (sites, bonds made or broken, spins and random moves), and the best of those in the main cell. HSE06 then relaxed the best few at the charges that might be stable, with further starts where a carrier might settle on one atom. PBE0, whose gap is wider, relaxed HSE06's lowest states again. Charged cells have Kumagai and Oba's correction (Phys. Rev. B 89, 195205), by our own code, with the static permittivity. Band edges are the perfect crystal's in the same functional, a hybrid's from a coarse mesh plus r²SCAN's change to a fine one, and they aren't shifted to the measured gap. As a check of the size, r²SCAN's lowest structures were relaxed again in the large cell. There is no spin–orbit coupling, dispersion term or vibrational energy. Each run's spin is collinear and fixed. Open shells with no net spin were tried only on dangling bonds in a covalent crystal, or where some moments had turned over by themselves. Holes on separate anions were mostly tried only with parallel spins, so their net spin is undecided.", "known_error": "Against 60 measured levels of pairs, most of them in Si and none a deep one in an oxide, this method's HSE06 missed by 0.09 eV on average and by at most 0.42, so close levels or spins may be in the wrong order, and 14 of the 60 came out metastable or at or beyond a band's edge. Against 18 measured binding energies HSE06 missed by 0.21 eV on average and by at most 0.74, nearly always binding too strongly. Other functionals' values weren't checked against measurements. Levels in wide-gap oxides and nitrides are probably less sure, since they move with the share of exact exchange. The large cell moved about 95% of r²SCAN's levels and bindings by 0.09 eV or less, though it tends to move a layered host's further. Searching 61 defects again, with three times the random moves, found a lower state in HSE06 for 5 of them, by 0.2 to 0.5 eV, and at 7 of 183 stable charges.", "definitions": "The two parts are nearest neighbours of their kinds of site, and an interstitial lies beside its partner or on an atom beside it. A binding energy is the separate parts' energy less the pair's, so it's positive where they attract. At a fixed charge the parts share it in the cheapest way that their counted states allow, which may leave a hole (h⁺) or an electron (e⁻) to the crystal. At a given Fermi level each has its own stable charge, and electrons come and go at that level. A neutral defect is the lowest of its neutral state and its charged ones with their carriers given to the crystal, at the band's edge or self-trapped. Each charge has the lowest sites, shape and spin that were found for it, so a level may join states on unlike sites. Levels are thermodynamic. Stable charges, structures and unlabelled values are HSE06's. A level at or just beyond an edge is of a localised state, and may lie inside the real gap, above all where HSE06's is too narrow. Another functional's values are for the same charges, from its own valence band, and may lie outside its own gap. They're left out where no such state was obtained in it, or its lowest isn't counted. A state isn't counted if a carrier has over 30% of its weight spread on the far half of the atoms, so shallow, hydrogen-like levels are missing, and such a donor or acceptor shows as charged across the gap. Nor is one in which the host breaks down at an extreme charge, by joining its anions with more holes than the parts bring or by further atoms leaving their sites, though most that have a milder charge's shape do count, as do most pairs with v_O at +2. Such states weren't searched in full. A state's energy is its cell's less the perfect cell's, with its electrons exchanged at the valence band's top and no reservoir for its atoms. Its nearest atoms are in Å from its middle. An atom's moment is the spin in its share of the cell, which can be a neighbour's dangling bond's. A small v is a vacancy.", "notes_with_values_in_HSE06_unless_they_name_another_method": ["Some of these results are doubtful; see the notes after them."], "band_gap_eV": {"HSE06": 5.69, "PBE0": 6.45, "r2SCAN": 4.59}, "binding_energies": {"at_fixed_charge": [{"reaction": "Zr_Hf(0) + Li_i(+1) → Zr_Hf–Li_i(+1)", "binding_eV": {"HSE06": 0.01, "PBE0": 0.01, "r2SCAN": 0.01, "r2SCAN_in_the_large_cell": 0.01}}, {"reaction": "Zr_Hf(0) + Li_i(0) → Zr_Hf–Li_i(0)", "binding_eV": {"HSE06": 0.28, "PBE0": 0.29, "r2SCAN": 0.24, "r2SCAN_in_the_large_cell": 0.25}}, {"reaction": "Zr_Hf(0) + Li_i(-1) → Zr_Hf–Li_i(-1)", "binding_eV": {"HSE06": 0.33, "PBE0": 0.33, "r2SCAN": 0.33, "r2SCAN_in_the_large_cell": 0.32}}], "by_fermi_level_in_HSE06": [{"fermi_level": "the host's own trapped hole's", "reaction": "Zr_Hf(0) + Li_i(+1) → Zr_Hf–Li_i(+1)", "binding_eV": {"HSE06": 0.01}}, {"fermi_level": "mid-gap", "reaction": "Zr_Hf(0) + Li_i(+1) → Zr_Hf–Li_i(+1)", "binding_eV": {"HSE06": 0.01}}, {"fermi_level": "the conduction band's bottom", "reaction": "Zr_Hf(-1) + Li_i(-1) → Zr_Hf–Li_i(-1) + e⁻", "binding_eV": {"HSE06": 0.22}}], "between_neutral_defects_in_HSE06": {"binding_eV": {"HSE06": 0.28}, "with_their_carriers_in_the_crystal": []}}, "stable_charges_in_HSE06": [1, 0, -1], "charge_transition_levels": [{"transition": "(+1/0)", "above_valence_band_eV": {"HSE06": 5.15, "PBE0": 5.55, "r2SCAN": 4.35, "r2SCAN_in_the_large_cell": 4.34}, "below_conduction_band_in_HSE06_eV": 0.54}, {"transition": "(0/-1)", "above_valence_band_eV": {"HSE06": 5.37, "PBE0": 5.77, "r2SCAN": 4.55, "r2SCAN_in_the_large_cell": 4.56}, "below_conduction_band_in_HSE06_eV": 0.32}], "parts_alone": {"Zr_Hf": {"stable_charges_in_HSE06": [0, -1], "charge_transition_levels": [{"transition": "(0/-1)", "above_valence_band_eV": {"HSE06": 5.58, "PBE0": 5.99, "r2SCAN": 4.71}, "below_conduction_band_in_HSE06_eV": 0.11}]}, "Li_i": {"stable_charges_in_HSE06": [1, -1], "charge_transition_levels": [{"transition": "(+1/-1)", "above_valence_band_eV": {"HSE06": 5.42, "PBE0": 5.82, "r2SCAN": 4.61, "r2SCAN_in_the_large_cell": 4.6}, "below_conduction_band_in_HSE06_eV": 0.27}], "levels_of_metastable_charges_between": [{"transition": "(+1/0)", "above_valence_band_eV": {"HSE06": 5.43, "PBE0": 5.83, "r2SCAN": 4.58, "r2SCAN_in_the_large_cell": 4.58}, "below_conduction_band_in_HSE06_eV": 0.26}, {"transition": "(0/-1)", "above_valence_band_eV": {"HSE06": 5.41, "PBE0": 5.81, "r2SCAN": 4.65, "r2SCAN_in_the_large_cell": 4.63}, "below_conduction_band_in_HSE06_eV": 0.28}]}}, "states": [{"method": "HSE06", "charge": 1, "stable_for_fermi_levels_eV": [0.0, 5.15], "net_spin_μB": 0, "structure": "One Zr lies on a 7-fold site of Hf, with 7 O at 2.05 to 2.24 Å. One Li lies between the sites, with 5 O at 1.79 to 2.18 Å and 3 Hf at 2.43 to 2.82 Å. Those two atoms are 3.02 Å apart.", "energy_eV": {"HSE06": 11327.175}, "of_which_Kumagai_Oba_correction_eV": 0.051, "nearest_atoms": ["Zr -0.84 -1.05 -0.69", "Li 0.84 1.05 0.69", "O -0.10 -0.37 1.24", "O 0.45 2.13 2.15", "O 2.62 0.14 0.29", "O 0.88 -2.13 -0.38", "O 0.37 0.50 -1.34", "O -1.49 -2.52 -2.10", "O 0.88 2.96 -0.37", "O -2.42 0.07 0.32", "O -1.95 0.00 -2.31", "O -1.93 -2.60 0.52", "Hf 2.18 1.60 -1.27", "Hf -1.40 1.11 2.00", "Hf 1.63 -1.53 1.51", "O 2.27 -0.01 2.89", "O 3.22 2.60 0.48", "Hf 1.65 3.73 1.48"]}, {"method": "HSE06", "charge": 0, "stable_for_fermi_levels_eV": [5.15, 5.37], "net_spin_μB": 1, "structure": "One Zr lies on a 7-fold site of Hf, with 7 O at 2.08 to 2.28 Å and 1 Li at 2.42 Å. One Li lies between the sites, with 5 O at 1.84 to 2.22 Å, 1 Zr at 2.42 Å and 1 Hf at 2.58 Å. Those two atoms are 2.42 Å apart. Its largest moments, in μB, are 0.47 on Zr.", "energy_eV": {"HSE06": 11332.325}, "of_which_Kumagai_Oba_correction_eV": 0, "nearest_atoms": ["Zr -0.76 -0.24 0.91", "Li 0.76 0.24 -0.91", "O 1.58 1.75 -1.59", "O 1.03 -0.73 -2.53", "O 1.14 0.88 0.96", "O 0.65 -1.59 -0.05", "O 0.14 -0.83 2.69", "O -2.36 -1.33 1.87", "O -1.72 1.43 1.98", "O -1.19 1.28 -0.68", "O -1.77 -1.21 -0.89", "Hf 2.87 0.29 -2.39", "Hf -0.16 -2.33 -1.86", "Hf 2.32 2.44 0.31", "Hf -0.16 2.90 -1.88"], "next_state_found": {"method": "HSE06", "higher_by_eV": {"HSE06": 0.04}, "net_spin_μB": 1, "structure": "One Zr lies on a 7-fold site of Hf, with 7 O at 2.12 to 2.26 Å and 1 Li at 2.78 Å. One Li lies between the sites, with 4 O at 1.79 to 2.06 Å, 4 Hf at 2.57 to 2.73 Å and 1 Zr at 2.78 Å. Those two atoms are 2.78 Å apart. Its largest moments, in μB, are 0.40 on Zr, 0.11 on Li and 0.10 on Hf."}}, {"method": "HSE06", "charge": -1, "stable_for_fermi_levels_eV": [5.37, 5.69], "net_spin_μB": 0, "structure": "One Zr lies on a 7-fold site of Hf, with 7 O at 2.10 to 2.30 Å and 1 Li at 2.72 Å. One Li lies between the sites, with 4 O at 1.80 to 2.08 Å, 5 Hf at 2.55 to 2.82 Å and 1 Zr at 2.72 Å. Those two atoms are 2.72 Å apart.", "energy_eV": {"HSE06": 11337.69}, "of_which_Kumagai_Oba_correction_eV": 0.115, "nearest_atoms": ["Zr -0.26 1.34 -0.01", "Li 0.26 -1.34 0.01", "O 1.13 -0.05 -0.89", "O 1.53 -2.62 0.16", "O -0.73 -2.23 -1.45", "O -1.23 -2.27 1.11", "O 0.51 0.88 1.89", "O 1.56 2.50 0.18", "O -1.31 0.40 -1.77", "O -2.06 0.39 1.02", "O -0.87 2.93 -1.53", "O -1.30 3.05 1.12", "Hf -0.21 -3.84 -0.10", "Hf 2.82 -1.13 -0.60", "Hf -2.34 -1.07 -0.49", "Hf -0.68 -0.67 2.47", "Hf 0.29 -0.69 -2.74", "O 1.09 -1.77 2.76"], "next_state_found": {"method": "HSE06", "higher_by_eV": {"HSE06": 0.11}, "net_spin_μB": 0, "structure": "One Li lies between the sites, with 4 O at 1.81 to 2.09 Å, 5 Hf at 2.54 to 2.83 Å and 1 Zr at 2.69 Å. One Zr lies on a 7-fold site of Hf, with 7 O at 2.07 to 2.30 Å and 1 Li at 2.69 Å. Those two atoms are 2.69 Å apart."}}, {"method": "HSE06", "charge": -2, "stable_for_fermi_levels_eV": null, "net_spin_μB": 1, "structure": "One Zr lies 0.50 Å from a 7-fold site of Hf, with 7 O at 2.06 to 2.54 Å and 1 Li at 2.50 Å. One Li lies between the sites, with 5 O at 1.89 to 2.09 Å, 1 Zr at 2.50 Å and 1 Hf at 2.71 Å. Those two atoms are 2.50 Å apart. Its largest moments, in μB, are 0.44 on Zr and 0.24 on Hf.", "energy_eV": {"HSE06": 11343.552}, "of_which_Kumagai_Oba_correction_eV": 0.388}, {"method": "HSE06", "charge": -3, "stable_for_fermi_levels_eV": null, "net_spin_μB": 0, "structure": "One Zr lies 0.55 Å from a 7-fold site of Hf, with 7 O at 2.08 to 2.62 Å, 1 Li at 2.51 Å and 1 Hf at 2.79 Å. One Li lies between the sites, with 5 O at 1.90 to 2.08 Å, 1 Zr at 2.51 Å and 1 Hf at 2.74 Å. Those two atoms are 2.51 Å apart.", "energy_eV": {"HSE06": 11349.497}, "of_which_Kumagai_Oba_correction_eV": 0.917}, {"method": "HSE06", "charge": -4, "stable_for_fermi_levels_eV": null, "net_spin_μB": 1, "structure": "One Li lies 0.85 Å from a 7-fold site of Hf, with 4 O at 1.82 to 2.01 Å and 1 Zr at 2.65 Å. One Zr lies between the sites, with 5 O at 2.11 to 2.31 Å, 1 Li at 2.65 Å and 2 Hf at 2.80 to 2.81 Å. Those two atoms are 2.65 Å apart. Its largest moments, in μB, are 0.25 on Zr and 0.20 on Hf.", "energy_eV": {"HSE06": 11355.66}, "of_which_Kumagai_Oba_correction_eV": 1.471}, {"method": "HSE06", "charge": -5, "stable_for_fermi_levels_eV": null, "net_spin_μB": 0, "structure": "One Zr lies 0.38 Å from a 7-fold site of Hf, with 7 O at 2.17 to 2.36 Å and 1 Li at 2.49 Å. One Li lies between the sites, with 5 O at 1.83 to 2.11 Å, 1 Zr at 2.49 Å and 1 Hf at 2.67 Å. Those two atoms are 2.49 Å apart.", "energy_eV": {"HSE06": 11361.786}, "of_which_Kumagai_Oba_correction_eV": 1.988}], "search": {"charges_tried": [-5, -4, -3, -2, -1, 0, 1], "r2SCAN_relaxations_in_the_small_cell": 436, "r2SCAN_relaxations_in_the_main_cell": 47, "HSE06_relaxations": 34}, "host_crystal": {"lattice": "relaxed in r²SCAN", "primitive_cell_Å": ["5.1140 0.0000 -0.0063", "0.0000 5.1815 0.0000", "-0.8642 0.0000 5.2243"], "atoms_Å": ["Hf 0.8923 0.2168 1.5230", "Hf 3.3574 4.9648 3.6950", "Hf 3.7896 2.8075 1.0828", "Hf 0.4602 2.3740 4.1351", "O -0.1845 3.8465 2.7241", "O 4.4343 1.3350 2.4938", "O 4.0022 1.2557 5.1060", "O 0.2476 3.9258 0.1120", "O 1.6318 0.8613 3.4243", "O 2.6180 4.3202 1.7937", "O 2.1859 3.4521 4.4058", "O 2.0639 1.7294 0.8121"], "static_permittivity_in_r2SCAN_xx_yy_zz": [19.8, 18.3, 15.0], "supercells": {"small": {"atoms": 96, "nearest_image_Å": 10.6}, "main": {"atoms": 144, "nearest_image_Å": 12.4, "matrix": [[-1, 2, -1], [1, 2, 1], [2, -1, -1]], "k_point": [0.23, -0.23, -0.208]}, "large": {"atoms": 288, "nearest_image_Å": 15.9}}}, "notes_on_the_results": {"notes_with_values_in_HSE06_unless_they_name_another_method": ["Zr_Hf–Li_i(0) has more electrons than such parts usually hold, near the conduction band, so some may be the host's own.", "Zr_Hf–Li_i(-1) has more electrons than such parts usually hold, near the conduction band, so some may be the host's own.", "Li_i(-1) has more electrons than such parts usually hold, near the conduction band, so some may be the host's own.", "In HSE06 the host traps a hole by itself, 0.10 eV from the band's edge, so a further one that a defect holds no more than 0.05 eV deeper isn't counted."]}, "run_times": ["search of many r²SCAN relaxations, four at a time, in the small cell, 10 runs (96 to 97 atoms): 1,734 to 3,753 s each on 16 vCPUs (AMD EPYC).", "r²SCAN relaxation, in the main cell, 48 runs: 79 to 437 s each on 8 vCPUs (AMD EPYC, Intel Xeon).", "HSE06 band edges, in the primitive cell (12 atoms): 17 s on 32 vCPUs (AMD EPYC).", "r²SCAN band edges, in the primitive cell, 2 runs (12 atoms): 8 to 42 s each on 32 vCPUs (AMD EPYC).", "HSE06 relaxation, in the main cell, 35 runs: 7 to 28 s each on one H100.", "r²SCAN relaxation, in the large cell: 94 s on 32 vCPUs (AMD EPYC).", "r²SCAN relaxation, in the large cell, 4 runs: 7 to 18 s each on one H100.", "PBE0 relaxation, in the main cell, 5 runs: 6 to 20 s each on one H100.", "PBE0 band edges, in the primitive cell (12 atoms): 15 s on 32 vCPUs (AMD EPYC)."]}